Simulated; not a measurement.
{"formula": "Ti2Ni3Zn2", "space_group": "R-3m", "property": "plasma frequency and Fermi velocity", "method": {"name": "r²SCAN", "program": "The DFT code and BoltzTraP2 26.3.1", "known_error": "In our tests on 28 metals, its plasma frequencies missed the measured ones by 13% in the median and were mostly too high, most of all in the magnets Fe and FeSn, at 1.7 and 2.6 times the measured."}, "notes": ["BoltzTraP2 interpolated the bands from 663 irreducible k-points. The sums over the Fermi surface are at 300 K, without spin–orbit coupling. The plasma frequency is Drude's, unscreened. All electrons are taken to have one mean free path λ, which isn't calculated. Correlations that make electrons heavier are left out.", "These are the figures of the magnetic order that is given, and can change much with that order."], "caution": "The crystal's structure or ground state is in some doubt; see the notes after the results.", "values": {"plasma_frequency_eV": 2.97, "rms_fermi_velocity_1e5_m_per_s": 2.92, "resistivity_times_mean_free_path_1e-16_ohm_m2": 18.0, "lowest_plasma_frequency_eV": 2.82, "highest_plasma_frequency_eV": 3.25, "resistivity_times_mean_free_path_along_best_axis_1e-16_ohm_m2": 13.5, "resistivity_times_mean_free_path_along_worst_axis_1e-16_ohm_m2": 21.6, "spin_polarisation_of_current_percent": 1}, "structure": {"cell": {"a": 4.165, "c": 18.704}, "sites": [["Ti", "6c", 0, 0, 0.3898], ["Ni", "3a", 0, 0, 0], ["Ni", "6c", 0, 0, 0.2611], ["Zn", "6c", 0, 0, 0.1328]], "relaxed_in": "r²SCAN", "starting_structure": "a calculated one from the Alexandria database"}, "ground_state": {"method": "r²SCAN", "program": "dft", "energy_above_hull_meV_per_atom": 46, "magnetic_order": "ferromagnetic"}, "notes_on_the_results": {"notes": ["The plasma frequency is 2.82 eV in the ab plane and 3.25 along c, with a root mean square of 2.97.", "The resistivity times λ is 21.6 × 10⁻¹⁶ Ω m² in the ab plane and 13.5 along c, with a harmonic mean of 18.0.", "The mean plasma frequency is 2.11 eV for the majority spin and 2.09 eV for the minority spin, which add in squares. In these sums the two spins have 0.41 and 0.12 states per eV and atom, with root-mean-square velocities of 2.37 and 4.29 × 10⁵ m/s. With one relaxation time, the current's spin polarisation is 1%, in favour of the majority spin.", "The remaining notes are on the crystal's structure and ground state.", "DFT often gives a metal weak moments that the real one lacks, so this one's may not be real."]}, "run_times": {"this_property": ["r²SCAN single point with band energies, 5 runs (7 atoms, 1,600 k-points, spin-polarised): from 13 s (bands at 98 k-points) to 22 s (bands at 320 k-points) on 16 vCPUs (AMD EPYC), summing to 93 s.", "BoltzTraP2, band interpolation and Boltzmann transport, 3 runs (7 atoms, 8 bands): from 4 s (98 irreducible k-points) to 6 s (663 irreducible k-points) on 4 vCPUs (AMD EPYC), summing to 14 s.", "Together these used 26 vCPU-minutes."]}}